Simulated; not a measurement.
{"formula": "CaBi3O(PO4)3", "space_group": "P2_1/m", "property": "band gap", "method": {"name": "HSE06, without phonons or spin–orbit coupling, but for the values that name the coupling", "program": "dft", "known_error": "In our tests on 56 compounds of Tl, Pb or Bi, HSE06 without spin–orbit coupling missed the measured gap by 0.5 eV on average, and was usually too wide."}, "notes": ["The change that spin–orbit coupling makes to the gap is from HSE06 made self-consistent with it.", "HSE06's band edges weren't searched for again with the coupling, so its gap with that may really be narrower.", "In our tests on 16 gaps under 4 eV, HSE06 with the coupling was 0.2 eV narrower than measured on average, and it can be 1 eV narrower in an ionic crystal.", "Coordinates of k are in the reciprocal axes of the conventional cell."], "caution": "The crystal's structure or ground state is in some doubt; see the notes after the results.", "structure": {"cell": {"a": 7.224, "b": 7.052, "c": 11.51, "beta": 97.96}, "sites": [["Ca", "2e", 0.3588, 0.25, 0.8182], ["Bi", "2a", 0, 0, 0], ["Bi", "2e", 0.2754, 0.25, 0.2556], ["Bi", "2e", 0.7582, 0.25, 0.4382], ["P", "2e", 0.266, 0.25, 0.5388], ["P", "2e", 0.6563, 0.25, 0.1137], ["P", "2e", 0.777, 0.25, 0.753], ["O", "2e", 0.0882, 0.25, 0.4465], ["O", "2e", 0.1678, 0.25, 0.0771], ["O", "2e", 0.4367, 0.25, 0.4693], ["O", "2e", 0.5242, 0.25, 0.0015], ["O", "2e", 0.5628, 0.25, 0.2295], ["O", "2e", 0.8415, 0.25, 0.6316], ["O", "2e", 0.9555, 0.25, 0.8482], ["O", "4f", 0.221, 0.5682, 0.8731], ["O", "4f", 0.2724, 0.0751, 0.6193], ["O", "4f", 0.3414, 0.5751, 0.2272]], "relaxed_in": "r²SCAN", "starting_structure": "a calculated one from the Alexandria database"}, "values": {"band_gap_eV": 3.23, "gap_type": "indirect", "valence_top_at": "zone-boundary point k = (0.5, 0, −0.5)", "conduction_bottom_at": "zone-boundary point k = (0, 0, 0.5)", "least_direct_gap_eV": 3.3, "least_direct_gap_at": "zone-boundary point k = (0, 0, 0.5)", "band_gap_with_spin_orbit_eV": 2.87, "least_direct_gap_with_spin_orbit_eV": 2.92}, "ground_state": {"method": "r²SCAN", "program": "dft", "energy_above_hull_meV_per_atom": 95, "band_gap_eV": 2.47, "band_gap_with_spin_orbit_eV": 2.13, "magnetic_order": "none"}, "notes_on_the_results": {"notes": ["The remaining notes are on the crystal's structure and ground state.", "The ground state's band edges weren't searched for again with spin–orbit coupling, so its gap with that may be too wide."]}, "run_times": {"this_property": ["HSE06 single point with band energies (40 atoms, 18 k-points, bands at 3 k-points): 92 s on 32 vCPUs (Intel Xeon).", "HSE06 single point with band energies (40 atoms, 8 k-points, bands at 2 k-points): 21 s on 16 vCPUs (AMD EPYC).", "HSE06+SOC single point with band energies (40 atoms, 8 k-points, bands at 2 k-points): 3.8 min on 32 vCPUs (Intel Xeon).", "Together these used 2.9 vCPU-hours."]}}